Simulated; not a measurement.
{"formula": "Ag2CdGeTe2Se2", "space_group": "Fmm2", "property": "Seebeck coefficient against doping and temperature", "of": {"carriers": "electrons"}, "method": {"name": "Boltzmann equation at a constant relaxation time, on r²SCAN's bands with spin–orbit coupling and without rVV10", "program": "The DFT code and BoltzTraP2 26.3.1", "known_error": "In our tests on six undoped semimetals at 300 K, it had the wrong sign in four, and missed the measured coefficients by 9 to 177 μV/K. In later tests with the DFT code on ScAs and WSi₂, whose bands overlap by over 1 eV, it had the right signs, and missed their small coefficients by up to 7 μV/K. In our tests on 18 doped crystals with gaps under 1 eV in r²SCAN, it missed 76 measured coefficients by 24 μV/K in the median, and nine in ten by under 100."}, "notes": ["BoltzTraP2 interpolated the bands from 408 k-points that symmetry leaves distinct, and misses further points near the edges by about 2 meV.", "The undoped values hang on the gap, and the coefficient above all on the assumption that electrons and holes have the same relaxation time.", "Each mass is that of one parabolic band with as many electrons and the same conductivity or Seebeck coefficient. Those are of the electrons alone, and count the undoped crystal's own among them.", "The values without an axis are for grains of all orientations side by side.", "While one sign of carrier conducts, the coefficient depends on how the relaxation time changes with energy, and not on its length. The second set of values has scattering in proportion to the density of states, which in doped crystals missed measurements by more, nearly always falling short, and sometimes had the wrong sign.", "Doping only moves the Fermi level in the static crystal's bands, which is crude at 10²¹ per cm³. Phonon drag and polarons are left out, and whether the crystal can be so doped or so heated isn't calculated.", "The remaining notes are on the crystal's structure and ground state.", "r²SCAN+rVV10 puts Cu's and Ag's filled d levels too high, so such a compound's gap is typically 0.6 to 1.1 eV too narrow, and can close."], "caution": "Some of these results are doubtful; see the notes after them.", "structure": {"cell": {"a": 8.509, "b": 8.783, "c": 12.304}, "sites": [["Ag", "8b", 0.25, 0.25, 0], ["Cd", "4a", 0, 0, 0.228], ["Ge", "4a", 0, 0, 0.7314], ["Te", "8c", 0, 0.2349, 0.8582], ["Se", "8d", 0.2265, 0, 0.6141]], "relaxed_in": "r²SCAN+rVV10", "starting_structure": "a calculated one from the Open Quantum Materials Database"}, "values": {"net_doping_per_cm3": [1e+18, 1e+19, 1e+20, 1e+21], "seebeck_coefficient_microvolt_per_K": {"300 K": [-81, -60, -46, null], "600 K": [-47, -102, -91, null], "900 K": [-44, -76, -127, null]}, "seebeck_coefficient_with_scattering_by_density_of_states_microvolt_per_K": {"300 K": [-59, 0, 4, null], "600 K": [-42, -13, 25, null], "900 K": [-27, -17, 27, null]}, "seebeck_coefficient_by_axis_microvolt_per_K": {"a": {"300 K": [-49, -52, -49, null], "600 K": [36, -68, -96, null], "900 K": [55, 6, -127, null]}, "b": {"300 K": [-112, -63, -45, null], "600 K": [-134, -128, -94, null], "900 K": [-161, -163, -139, null]}, "c": {"300 K": [-106, -66, -43, null], "600 K": [-109, -124, -83, null], "900 K": [-118, -129, -116, null]}}, "conductivity_over_relaxation_time_1e18_per_ohm_m_s": {"300 K": [0.54, 2.2, 10, null], "600 K": [1.5, 2.2, 9.7, null], "900 K": [3.3, 3.5, 8.8, null]}, "conductivity_over_relaxation_time_by_axis_1e18_per_ohm_m_s": {"a": {"300 K": [0.76, 2.6, 12, null], "600 K": [2.2, 2.7, 11, null], "900 K": [4.8, 4.9, 11, null]}, "b": {"300 K": [0.46, 2.0, 9.6, null], "600 K": [1.2, 2.0, 9.1, null], "900 K": [2.5, 2.9, 8.4, null]}, "c": {"300 K": [0.4, 1.9, 9.3, null], "600 K": [1.2, 1.9, 8.6, null], "900 K": [2.5, 2.8, 7.5, null]}}, "undoped_seebeck_coefficient_microvolt_per_K": {"300 K": -38, "600 K": -36, "900 K": -40}, "undoped_seebeck_coefficient_with_scattering_by_density_of_states_microvolt_per_K": {"300 K": -82, "600 K": -46, "900 K": -28}, "undoped_seebeck_coefficient_by_axis_microvolt_per_K": {"a": {"300 K": 23, "600 K": 52, "900 K": 60}, "b": {"300 K": -114, "600 K": -134, "900 K": -161}, "c": {"300 K": -87, "600 K": -104, "900 K": -116}}, "undoped_conductivity_over_relaxation_time_1e18_per_ohm_m_s": {"300 K": 0.43, "600 K": 1.5, "900 K": 3.2}, "undoped_conductivity_over_relaxation_time_by_axis_1e18_per_ohm_m_s": {"a": {"300 K": 0.65, "600 K": 2.2, "900 K": 4.8}, "b": {"300 K": 0.33, "600 K": 1.2, "900 K": 2.4}, "c": {"300 K": 0.3, "600 K": 1.1, "900 K": 2.4}}, "undoped_carriers_of_each_sign_per_cm3": {"300 K": 9.4e+17, "600 K": 5.6e+18, "900 K": 1.9e+19}, "fermi_level_above_the_conduction_band_bottom_eV": {"300 K": [0.05, 0.18, 0.39, null], "600 K": [0.1, 0.16, 0.37, null], "900 K": [0.14, 0.16, 0.33, null]}, "conductivity_mass_in_electron_masses": {"300 K": [0.081, 0.13, 0.27, null], "600 K": [0.13, 0.16, 0.29, null], "900 K": [0.22, 0.23, 0.33, null]}, "seebeck_mass_in_electron_masses": {"300 K": [0.063, 0.094, 0.33, null], "600 K": [0.1, 0.13, 0.35, null], "900 K": [0.2, 0.22, 0.38, null]}, "highest_power_factor_over_relaxation_time_1e10_W_per_m_K2_s": {"300 K": 2.8, "600 K": 10, "900 K": 20}, "doping_at_that_power_factor_per_cm3": {"300 K": 2e+20, "600 K": 3e+20, "900 K": 4e+20}, "seebeck_coefficient_at_that_power_factor_microvolt_per_K": {"300 K": -39, "600 K": -71, "900 K": -96}, "with_a_coefficient_of_at_least_100_microvolt_per_K": {"highest_power_factor_over_relaxation_time_1e10_W_per_m_K2_s": {"600 K": 6.9, "900 K": 19}, "doping_at_that_power_factor_per_cm3": {"600 K": 6e+19, "900 K": 3e+20}, "seebeck_coefficient_at_that_power_factor_microvolt_per_K": {"600 K": -100, "900 K": -101}}, "gap_of_these_bands_eV": 0.01}, "ground_state": {"method": "r²SCAN+rVV10", "program": "dft", "energy_above_hull_meV_per_atom": 44, "magnetic_order": "none"}, "notes_on_the_results": {"notes": ["The undoped crystal's own electrons and holes change the coefficient by 10 μV/K or more up to 10¹⁸ per cm³ at 300 K, up to 10¹⁹ at 600 K and up to 10¹⁹ at 900 K, and the second set's often at heavier doping and lower temperature too. Those values hang on the gap, and on giving electrons and holes the same relaxation time. r²SCAN usually makes a gap too narrow. HSE06 gives these bands a gap of 0.41 eV.", "The bands have a gap of 0.01 eV, against a gap or overlap of under 0.05 eV without spin–orbit coupling. A narrow gap or an overlap can change much with the method, and these results with it.", "Within 0.3 eV of their bottom, the conduction bands have minima at Γ (one valley) and at the zone-boundary point k = (1, 0, 0) (one valley, 0.26 eV higher). Here k is in the reciprocal axes of the conventional cell. Valleys with a barrier of under 15 meV between them count as one.", "If the real crystal has a gap, even HSE06 may leave it too narrow or closed, since the structure was relaxed without one, which can move the bonds that set it.", "A null Seebeck coefficient at one doping is where the Fermi level would lie over 0.5 eV beyond the gap, which wasn't calculated.", "The highest power factor is sought among the dopings of 10¹⁷ to 10²¹ per cm³ that give the coefficient the carriers' own sign, and leave the Fermi level within 0.5 eV of the gap. At 300, 600 and 900 K it is still rising at one of those limits. At 300, 600 and 900 K its coefficient is under 100 μV/K in size, so the carriers' own conduction of heat would leave a poor thermoelectric."]}, "run_times": {"this_property": ["r²SCAN single point, 2 runs (8 atoms): 11 s (45 k-points) and 34 s (400 k-points) on 4 vCPUs (AMD EPYC).", "r²SCAN single point with band energies, 2 runs (8 atoms, 200 k-points): 22 s (bands at 193 k-points) and 29 s (bands at 550 k-points) on 16 vCPUs (AMD EPYC).", "r²SCAN single point with band energies, 2 runs (8 atoms, 200 k-points): 14 s (bands at 12 k-points) and 33 s (bands at 15 k-points) on 4 vCPUs.", "r²SCAN+SOC single point with band energies, 4 runs (8 atoms, 245 k-points): from 36 s (bands at 42 k-points) to 99 s (bands at 235 k-points) on 16 vCPUs (AMD EPYC), summing to 3.8 min.", "BoltzTraP2, band interpolation and Boltzmann transport (8 atoms, 8 bands, 408 irreducible k-points): 14 s on 4 vCPUs (Intel Xeon).", "BoltzTraP2, band interpolation and search for valleys (8 atoms, 8 bands, 408 irreducible k-points): 14 s on 4 vCPUs (Intel Xeon).", "Together these used 82 vCPU-minutes."]}}